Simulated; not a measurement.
{"formula": "Ca3B2N4", "space_group": "C2/m", "property": "relaxed structure and formation energy", "method": {"name": "r²SCAN", "program": "dft", "known_error": "On compounds other than oxides and halides in our tests, it missed measured formation enthalpies by 0.06 eV per atom and volumes by 1.6% on average. Its competing phases and elements may have used any of our builds. Put on one zero, their energies agreed within 0.13 meV per atom in nine of ten, but about one magnetic run in fifty ended in another state."}, "notes": ["A learned potential took the relaxation's first steps, and DFT finished it. No distortion of lower symmetry was looked for, except any that an order of spins or orbitals brings, so the crystal may be unstable against one.", "The hull is built from a list of measured and predicted phases of these elements, in the same method. Most of those were relaxed by a learned potential and then loosely by DFT, which in a few left the potential's cell as it was.", "A label such as Ca1 counts that element's sites, in the structure's order.", "The formation energy is relative to fcc Ca, α-rhombohedral B and N₂ molecules.", "The gap in r²SCAN is typically 20 to 30% too narrow, by our tests."], "values": {"formation_energy_eV_per_atom": -1.271, "energy_above_hull_meV_per_atom": 90, "cohesive_energy_eV_per_atom": 5.47, "band_gap_eV": 3.1, "gap_is_direct": false, "least_direct_gap_eV": 3.53, "density_g_per_cm3": 2.63, "volume_Å3_per_atom": 13.86, "magnetic_order": "none", "dimensions_of_bonding": 3, "is_polar": false, "nearest_neighbours_Å": {"B–N": 1.33, "Ca–N": 2.32}, "neighbours": {"Ca1": "6 N (2 at 2.48 and 4 at 2.59 Å) [CaN₆ octahedron, angles 86 to 94°]", "Ca2": "5 N (1 at 2.32, 2 at 2.36 and 2 at 2.65 Å) [CaN₅ square pyramid]", "B": "2 N at 1.33 and 1.36 Å (169° apart)", "N1": "1 B at 1.33 Å and 3 Ca (2 at 2.36 and 1 at 2.48 Å)", "N2": "1 B at 1.36 Å and 5 Ca (1 at 2.32, 2 at 2.59 and 2 at 2.65 Å)"}, "shortest_distances_of_other_pairs_Å": {"Ca–B": 2.84, "Ca–Ca": 3.08}, "lowest_mixture_of_other_formulas": [{"formula": "Ca3BN3", "space_group": "P4/mmm", "share_of_atoms": 0.778, "formation_energy_eV_per_atom": -1.268, "structure_is_from": "the Materials Project"}, {"formula": "BN", "space_group": "P6_3/mmc", "share_of_atoms": 0.222, "formation_energy_eV_per_atom": -1.379, "structure_is_from": "the Materials Project"}], "energy_above_that_mixture_meV_per_atom": 22}, "measured": ["Measured on Ca3B2N4 (β, cubic, Im-3m): density 2.511 g/cm³ (calculated from X-ray cell).", "Measured on Ca3B2N4 (phase not stated): formation enthalpy -1062.1 kJ/mol (298 K, oxide melt solution calorimetry)."], "structure": {"cell": {"a": 11.2, "b": 3.624, "c": 8.058, "beta": 130.3}, "sites": [["Ca", "2a", 0, 0, 0], ["Ca", "4i", 0.3951, 0, 0.5615], ["B", "4i", 0.1906, 0, 0.7713], ["N", "4i", 0.0674, 0, 0.761], ["N", "4i", 0.2961, 0, 0.74]], "relaxed_in": "r²SCAN", "before_relaxation": {"source": "a calculated one from the Alexandria database", "space_group": "C2/m", "cell": {"a": 11.257, "b": 3.657, "c": 8.141, "beta": 130.31}, "sites": [["Ca", "2a", 0, 0, 0], ["Ca", "4i", 0.396, 0, 0.5646], ["B", "4i", 0.1892, 0, 0.7692], ["N", "4i", 0.0668, 0, 0.7608], ["N", "4i", 0.296, 0, 0.7401]]}}, "notes_on_the_results": {"notes": ["Through its 6 N, Ca1 shares edges with 8 Ca, and corners with 4 Ca (Ca–N–Ca 171°). Through its 5 N, Ca2 shares edges with 7 Ca, and corners with 2 Ca (Ca–N–Ca 171°). That count leaves out B.", "The crystal lies 90 meV per atom above another structure of this formula, one from the Materials Project in space group Cmce. That structure has a formation energy of −1.361 eV per atom and 14.4 Å³ per atom, and is listed with 54 atoms in its primitive cell. On its own mesh of k-points, that structure's gap is 3.0 eV in r²SCAN.", "No moments survive from a start with parallel spins.", "The band gap is indirect, from the zone-boundary point k = (1, 0, −0.5) to the zone-boundary point k = (0.5, 0.5, 0). The least direct gap lies at the zone-boundary point k = (0.5, 0.5, 0). Here k is in the reciprocal axes of the conventional cell."]}, "run_times": {"relaxation_and_ground_state": ["The learned potential PET-MAD, first guess at the structure, which DFT may not use (9 atoms): 20 s on 4 vCPUs (AMD EPYC).", "r²SCAN single point, 2 runs (9 atoms): 8 s (81 k-points, spin-polarised) and 11 s (300 k-points) on 4 vCPUs (AMD EPYC).", "r²SCAN relaxation (9 atoms, 81 k-points, 6 steps): 16 s on 4 vCPUs (Intel Xeon).", "r²SCAN single point with band energies, 2 runs (9 atoms, 81 k-points): 7 s (bands at 38 k-points) and 13 s (bands at 148 k-points) on 4 vCPUs (AMD EPYC).", "Together these used 5.0 vCPU-minutes."]}}